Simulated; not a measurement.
{"formula": "CaZrGeO5", "space_group": "P-1", "property": "point defect", "of": {"defect": "Zr on Ge's site"}, "method": {"name": "r²SCAN supercell at one k-point, searched from several starting structures in PBEsol, corrected for its size, and set against HSE06's band edges", "program": "VASP 6.6.1, with our DFT code for the band edges and the permittivity, and pydefect 0.10.1 for the correction", "known_error": "This sort of defect wasn't checked systematically, but donors' levels deeper than 0.1 eV were 0.4 eV from measured ones on average, and anion vacancies' 0.6 eV; formation energies were 0.5 eV off for Schottky and Frenkel pairs, nearly all in halides, and a like calculation of neutral oxygen vacancies was 0.8 eV off."}, "notes": ["Charges from +4 to −2 were calculated, in a supercell of 80 atoms whose images lie 10.5 Å apart. There, at one mean-value k-point, away from Γ, VASP relaxed 25 defect structures with PBEsol, and then, with r²SCAN, the best at each charge that the defect held. A relaxation stops, often at its first step in the second functional, once it is predicted to gain under 4 meV more in the first or 8 meV in the second, and that gain is counted. One that runs out of steps may have up to 50 meV left. The size correction (after Kumagai and Oba) uses a static permittivity of 13 to 20 by axis.", "Each charge's spin was chosen at a k-point that splits degenerate levels, and in PBEsol unless another came close there, so a higher one may be the true one. An electron that might trap itself beside it wasn't sought. Only the nearest neighbours are listed, so longer bonds may be left out.", "The remaining notes are on the crystal's structure and ground state.", "The gap in r²SCAN is typically 20 to 30% too narrow, by our tests."], "caution": "Some of these results are doubtful; see the notes after them.", "values": {"stable_charges": null, "transition_levels": null}, "structure": {"cell": {"a": 5.579, "b": 5.79, "c": 7.469, "alpha": 104.42, "beta": 101.78, "gamma": 107.29}, "sites": [["Ca", "2i", 0.3462, 0.6811, 0.2052], ["Zr", "1a", 0, 0, 0], ["Zr", "1b", 0, 0, 0.5], ["Ge", "2i", 0.3148, 0.6747, 0.7508], ["O", "2i", 0.0734, 0.6627, 0.8728], ["O", "2i", 0.1028, 0.9303, 0.2509], ["O", "2i", 0.2829, 0.3748, 0.6045], ["O", "2i", 0.3112, 0.891, 0.6251], ["O", "2i", 0.3975, 0.2459, 0.0567]], "relaxed_in": "r²SCAN", "starting_structure": "a calculated one from the Materials Project"}, "ground_state": {"method": "r²SCAN", "program": "our DFT code", "energy_above_hull_meV_per_atom": 10, "magnetic_order": "none"}, "notes_on_the_results": {"notes": ["The band edges are HSE06's, by our DFT code, 5.7 eV apart. Aligned by the mean electrostatic potential, HSE06's valence-band top lies 0.77 eV below r²SCAN's, and its conduction-band bottom 0.36 eV above r²SCAN's, whose gap is 4.54 eV with the supercell's settings. Unless it is said below, a deep level stays put while those edges move, so its depth changes by that edge's shift.", "The defect's levels aren't settled, since at a charge of −2 the whole cell rearranged. Started from the same rearrangement, the perfect supercell gains nothing that matters in PBEsol, so the rearrangement is the defect's own, and reaches too far for this cell.", "The study goes on without counting those runs of the defect, so none of the numbers below is settled. As the Fermi level rises through the gap, the defect's charge goes from +4 to +3, then +1, then 0, then −2. (+4/+3) lies 0.46 eV above the valence-band top and 5.21 eV below the conduction-band bottom. (+3/+1) isn't settled: it comes out 0.71 eV above the valence-band top and 4.95 eV below the conduction-band bottom, but would move towards the trapped hole's level by as much as that one is too deep, divided by its change of charge. The crossing (+3/0) doesn't depend on that, and lies 0.84 eV above the valence-band top. (+1/0) lies 1.10 eV above the valence-band top and 4.57 eV below the conduction-band bottom: its hole traps itself on a single O (one with 1 Ca and 2 Zr neighbours). That comes from the closed shell's own orbital, counted from the band edge, which avoids the self-interaction that spreads such a carrier. This level moves with that edge, so HSE06's shift is no part of its depth. This study doesn't try the perfect crystal, which may trap a hole as deeply by itself. (0/−2) lies 5.09 eV above the valence-band top and 0.58 eV below the conduction-band bottom. It takes more than one electron at once (negative U), and there the charge −1 lies 0.38 eV higher.", "At a charge of 0, it has 4 O at 1.95 to 2.00 Å, where Ge had 4 O at 1.74 to 1.77 Å. At a charge of −2, it has 5 O at 1.95 to 2.37 Å, where Ge had 4 O at 1.74 to 1.77 Å, and lies 0.3 Å off the site, and 2 O atoms have moved 0.7 Å off their sites. At a charge of +3, with one unpaired electron and 89% of the atoms' spin on two O, it has 7 O at 1.99 to 2.29 Å, where Ge had 4 O at 1.74 to 1.77 Å, and lies 0.8 Å off the site, and 2 O atoms have moved 1.4 to 1.8 Å off their sites, and two O have formed a bond of 1.35 Å. At a charge of +4, with two unpaired electrons and 89% of the atoms' spin on four O, it has 7 O at 1.95 to 2.26 Å, where Ge had 4 O at 1.74 to 1.77 Å, and lies 0.9 Å off the site, and 2 O atoms have moved 1.3 to 1.7 Å off their sites, and two O have formed a bond of 1.35 Å. At a charge of +1 the defect has the trapped hole. 58% of its orbital is on one O, with 24% in all on two more O nearby. The first O's 2 bonds to Zr, of 1.98 to 2.04 Å, lengthen by 0.12 Å, and its bond to Ca, of 2.25 Å, lengthens by 0.06 Å.", "Formation energy, not settled: 1.37 eV with the Fermi level in mid-gap (−1.62 eV at the valence-band top and 0.21 eV at the conduction-band bottom), under the conditions of growth that favour the defect most, with chemical potentials, counted from the elements at 0 K, of −5.49 eV for Zr and 0.00 eV for Ge, in equilibrium with solid ZrO₂ from the Materials Project, solid CaGeO₃ from the Materials Project and solid Ca₂GeO₄ from the Materials Project. Under the conditions that favour it least, it costs 0.13 eV more. Where the energy is below zero, the defect would form until it had moved the Fermi level. These energies put the crystal 10 meV per atom above its competing phases of other formulas, which is within the functional's error, so it is taken as level with them, which narrows the chemical potentials' range or fixes them.", "At a charge of +1 the defect can capture an electron from the conduction-band bottom, which frees 4.57 eV. Its luminescence isn't settled, since its levels aren't, so these numbers are only for information. The atoms then move, by 4.1 amu^½ Å in mass-weighted distance, and give 1.32 eV to phonons, so the emission peaks at 3.25 eV. Of that relaxation, 0.39 eV is the correction for the cell's size, mostly for the ions' polarisation beyond it. The motion and its forces are only those within the cell. By the forces that set off that motion, the phonons' mean energy is 65 meV, and so the Huang–Rhys factor is 20. That makes the band 0.69 eV wide at half its height in the cold, and 0.75 eV at 300 K. The two states' parabolas cross 2.0 eV up, which is the classical barrier to capture without light. Any error in HSE06's gap passes into these energies.", "At a charge of −2 at least one starting structure didn't settle, or rearranged the whole cell, and is left out. Where Zr has a partly filled d or f shell, its levels are less sure, since r²SCAN misplaces such a shell.", "These further numbers aren't settled. Another state at a charge of −2 isn't counted, since the whole cell rearranged. If it is counted, then by r²SCAN's own states, at +4, +3, +2, +1, 0, −1 and −2, without the trapped one, (0/−2) lies 0.86 eV below the conduction-band bottom."]}, "run_times": {"this_property": ["Our DFT code, r²SCAN single point (16 atoms, 48 k-points): 13 s on 4 vCPUs (AMD EPYC).", "Our DFT code, HSE06 single point with band energies (16 atoms, 36 k-points, bands at 2 k-points): 76 s on 16 vCPUs (AMD EPYC).", "Our DFT code, r²SCAN single point with band energies (16 atoms, 120 k-points, bands at 4 k-points): 9 s on 16 vCPUs (AMD EPYC).", "Our DFT code, r²SCAN DFPT Γ-point phonons, permittivity and Born charges with their ground state (16 atoms, 48 k-points, further k-points of its own for the field's response): 41 s on 16 vCPUs (AMD EPYC).", "pydefect, finite-size charge corrections, 35 runs: 2 to 5 s each on 4 vCPUs (AMD EPYC), summing to 96 s.", "Its runs, timed or not, include those on the perfect crystal, and any on an element, but not those behind its hull of competing phases."]}}